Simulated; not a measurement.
{"formula": "Ti2MnCoRh2Ga2", "space_group": "P-4m2", "property": "surface energy and work function", "of": {"face": "(0 0 1)", "terminations": ["MnRh, with TiGa at 1.58 Å beneath it as cut", "TiGa, with CoRh at 1.48 Å beneath it as cut"]}, "method": {"name": "r²SCAN on a slab", "program": "dft", "known_error": "In our r²SCAN tests on four faces of Fe and Ni, work functions were 0.25 to 1.0 eV too low, and Fe's mean surface energy matched measurement; other magnets' are untested."}, "notes": ["The slab was started in the crystal's magnetic order, and no other was tried at the face.", "The surface stress is rough: in our test on one face of a metal, it went from 0.8 to 1.9 N/m with the mesh and the thickness.", "The moments are sizes, for each element's outermost atoms, however deep those lie. Each is within a sphere whose radius is about 0.4 of its atom's shortest bond, so a change in that bond at the face changes the value by that alone.", "The cut breaks 11.1 Mn–Ga (2.64 Å), 11.1 Rh–Ga (2.64 Å), 11.1 Ti–Mn (2.65 Å), 11.1 Ti–Rh (2.65 Å), 5.5 Co–Rh (3.06 Å) and 5.5 Mn–Rh (3.06 Å) bonds per nm², for the two new faces together.", "The slab's two sides differ, so its energy and stress are their means, and any pair of numbers is in the order of the terminations.", "The slab is bare and stoichiometric. A learned potential (PET-OMat) chose its cut and starting positions, from which r²SCAN relaxed it, with its middle held. A reconstruction may have been missed, and no other thickness was tried.", "The remaining notes are on the crystal's structure and ground state.", "r²SCAN puts the magnetic metals Cr, Fe and Co too low in energy beside many of their compounds, so one that has been made can seem unstable, most of all where that element is among its competing phases.", "r²SCAN can give a metal moments that are too large, or that the real one lacks, and can choose the wrong order."], "structure": {"cell": {"a": 4.247, "c": 6.115}, "sites": [["Ti", "2g", 0, 0.5, 0.2591], ["Mn", "1a", 0, 0, 0], ["Co", "1c", 0.5, 0.5, 0.5], ["Rh", "1b", 0.5, 0.5, 0], ["Rh", "1d", 0, 0, 0.5], ["Ga", "2g", 0, 0.5, 0.7431]], "relaxed_in": "r²SCAN", "starting_structure": "a calculated one from the Open Quantum Materials Database", "slab": {"atoms": 16, "thickness_A": 12.2, "surface_cell": {"a": 4.25, "b": 4.25, "gamma": 90.0}}}, "values": {"mean_surface_energy_J_per_m2": 1.98, "work_function_eV": [4.07, 3.92], "mean_tensile_surface_stress_averaged_over_directions_N_per_m": 3.9, "outer_atoms_move_out_from_slab_middle_A": [{"Mn": 0.34, "Rh": -0.14}, {"Ga": 0.01, "Ti": -0.02}], "moment_within_spheres_of_topmost_atoms_μB": [{"Mn": 4.38, "Co": 1.57}, {"Mn": 3.42, "Co": 1.55}], "their_moment_within_spheres_in_the_crystal_μB": [{"Mn": 3.48, "Co": 1.6}, {"Mn": 3.48, "Co": 1.6}]}, "ground_state": {"method": "r²SCAN", "program": "dft", "energy_above_hull_meV_per_atom": 18, "magnetic_order": "ferrimagnetic"}, "run_times": {"this_property": ["The learned potential PET-OMat, first guess at the structure, which DFT may not use (8 atoms): 9 s on 4 vCPUs (Intel Xeon).", "The learned potential PET-OMat, screening and relaxations of candidate slabs, 4 runs (at most 96 atoms): from 24 s (1 face) to 2.5 min (13 faces) on 16 vCPUs (AMD EPYC), summing to 3.9 min.", "r²SCAN relaxation in a fixed cell, 4 runs (spin-polarised, cell with vacuum): from 32 s (16 atoms, 81 k-points, 5 steps) to 4.8 min (48 atoms, 25 k-points, 6 steps) on 16 vCPUs (AMD EPYC), summing to 8.4 min.", "r²SCAN single point, 8 runs (spin-polarised): from 17 s (8 atoms, 1,859 k-points) to 8.3 min (48 atoms, 56 k-points, cell with vacuum) on 16 vCPUs (AMD EPYC), summing to 17 min.", "Together these used 7.7 vCPU-hours.", "These runs were for 4 cuts of its faces together."]}}